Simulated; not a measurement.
{"formula": "Ge", "crystal": "Ge", "space_group": "Fd-3m", "property": "how much a point defect lowers the lattice thermal conductivity", "of": {"defect": "Be on Ge's site", "site": "8a (0.125, 0.125, 0.125)", "charge": -2, "unpaired_electrons": 0, "guest's_distance_from_that_site_in_r²SCAN_Å": 0.0, "masses_amu": {"Be": 9.0, "Ge": 72.6}, "1e20_per_cm3_as_percent_of_the_atoms": 0.23}, "series": ["Defects on Ge's site in Ge, at a charge of −2, as scatterers of heat", "Be on Ge's site in Ge, at each charge, as a scatterer of heat", "Be on Ge's site in different crystals, at a charge of −2, as a scatterer of heat"], "method": {"programs": "VASP 6.6.1 for the forces, phono3py 4.13 for three-phonon scattering and the Boltzmann equation, FourPhonon 1.3 for four-phonon scattering, and our own scripts for the sum over the three lowest branches, isotope scattering (by Tamura's formula), relaxations, force constants and T-matrix", "steps": ["The defect's spin and starting structure were taken from a separate search of ours in VASP, among several structures. By that search's energies in r²SCAN, set against HSE06's band edges, this is its stable charge for Fermi levels from 0.05 to 0.76 eV above the valence-band top, in a gap of 0.76 eV.", "It was relaxed in r²SCAN in supercells of 64 and 216 sites, and from r²SCAN's structure in HSE06 and in PBEsol in 64, each at that method's own lattice constants, in a uniform background charge. Since one k-point can distort a defect in the small supercell, r²SCAN relaxed it there with 4 symmetric ones, and the force that one alone then leaves was taken out of the other two methods' relaxations. Its distances and stretching constants are given for the large supercell in r²SCAN, and for the small one in the other two.", "In each of those, force constants were calculated for the guest and its first neighbours, and for any far-moved or spin-bearing atoms and their neighbours, by moves of ±0.02 Å, with symmetry used for equivalent atoms. In r²SCAN's small supercell that was done for the nearest 17 atoms, out to about the second neighbours, and every method takes the outer ones' part from there. HSE06 and PBEsol take the change from the small supercell to the large one from r²SCAN. Further out, to about 11 Å, the change in the force constants comes from the defect's strain and the pure crystal's third-order constants.", "Each phonon's rate of scattering is the T-matrix's, which holds to all orders for one defect in an endless crystal (after Mingo and others, 2010). It's averaged over the defect's orientations, multiplied by the concentration, and added to the phonon's other rates. A rate that is given for a frequency is a weighted mean over the phonons within about 12% of it, each scaled to it as the fourth power (or within about 20% and as the square, for the pure crystal's). So near a sharp resonance it can be far from the rate at that very frequency. Mass and bonds interfere, so their separate parts don't add up to the whole. A resonance here is a frequency at which one scattering channel's phase shift rises through an odd multiple of π/2, where that channel scatters as strongly as it can. It may be sharp or very broad, and is counted only if the shift goes on by at least 0.1π before it falls back. The shifts are found with the crystal's spectrum smoothed over about 0.2% of its highest frequency, so a resonance that needs a sharper feature of that spectrum, such as a flat band's edge, isn't counted. In 200 tests on coarser grids of frequencies and wavevectors, 96% gave the same result within 3%. In the others the lowest resonance moved by up to 60%, or was found on only one grid.", "The pure crystal was relaxed in each method, at 0 K and with no thermal expansion. HSE06's was relaxed in r²SCAN with the hybrid's change in the forces and stress added, as found in a supercell of 64 atoms.", "Its harmonic force constants come from moving each atom by ±0.02 Å, in r²SCAN in a supercell of 216 atoms. HSE06's and PBEsol's are those, plus the method's own difference from r²SCAN in 64 atoms. Each supercell has one k-point, away from Γ, and a cutoff of 420 eV. The host's Ge has its d shell in the PAW core.", "Its third- and fourth-order constants were fitted to the forces in small, randomly shaken supercells, in r²SCAN and in PBEsol. HSE06 has no fit of its own. It takes r²SCAN's, with the third order multiplied by 1.01, the ratio of the two methods' cubic forces in one shaken supercell.", "The conductivity is the lattice's alone, with three-phonon, four-phonon and natural isotope scattering, and is a mean over directions unless one is named. Relaxation times were summed over a mesh of 29,791 wavevectors, except in the three lowest branches, which our own script summed over 6,000 distinct ones that crowd towards Γ. There the three- and four-phonon rates are interpolated, with the three-phonon ones near Γ calculated on meshes two and four times as fine. For longer waves than were calculated, both are taken to fall as the square of the frequency. What the full solution of the Boltzmann equation adds to the relaxation times' result was taken from a mesh of 9,261 wavevectors, and the tunnelling between branches was added."], "known_error": "This method missed our pass mark against measurements at 300 K. For 11 impurities that give few free carriers, r²SCAN's added thermal resistivity is typically off by a factor of 1.6, either way, where the mark was 1.5. The worst three are off by 2.5 to 3, and the conductivity itself typically by 22%. Of 21 pairs of their samples that differ clearly, 15 are in the right order. A twelfth impurity gave no result. It's much worse for dopants that give free carriers. For five in Si, 3C-SiC and GaN, the measured added resistivity is typically four times r²SCAN's, and can be far more, probably because the carriers' own scattering is left out. So these values aren't those of a crystal with that many free carriers. The change in the force constants is cut off beyond the nearest atoms, in every method alike. Against r²SCAN's own forces for a frozen sound wave, on ten dopants, that put the bonds' part of the scattering off by about 10% in the middle of the acoustic band, and by a typical factor of 1.5 (2.7 at worst) at the lowest frequencies tested, either way. Against published calculations of 12 defects, r²SCAN's added resistivity is within 40% for nine. For three shallow dopants it's about two to four times smaller than theirs, which we haven't explained."}, "results": {"r²SCAN": {"mean_conductivity_at_300_K_without_free_carriers_W_per_m_K": {"pure": 57.9, "1e17 per cm³": 57.9, "1e18 per cm³": 57.7, "1e19 per cm³": 55.9, "1e20 per cm³": 44.8, "1e21 per cm³": 21.7}, "defects_per_cm3_that_lower_it_by": {"a tenth": 3.3e+19, "half": 4.8e+20}, "with_1e20_defects_per_cm3": {"fall_at_300_K_percent": 23, "added_thermal_resistivity_at_300_K_m_K_per_kW": 5.1, "conductivity_at_300_K_with_part_of_the_scattering_W_per_m_K": {"the change of mass alone": 49.0, "the change of the bonds alone": 50.6}, "other_conductivities_W_per_m_K": {"at 200 K": {"pure": 90.7, "with_defects": 64.9}, "at 400 K": {"pure": 42.4, "with_defects": 34.4}, "at 600 K": {"pure": 27.0, "with_defects": 23.3}, "with boundaries that limit free paths to 20 nm, at 300 K": {"pure": 8.64, "with_defects": 7.37}, "with boundaries that limit free paths to 100 nm, at 300 K": {"pure": 19.9, "with_defects": 15.2}, "with boundaries that limit free paths to 1000 nm, at 300 K": {"pure": 37.5, "with_defects": 27.5}}, "below_which_half_of_the_heat_is_carried_by_relaxation_times_at_300_K": {"frequency_THz": {"pure": 1.7}, "free_path_nm": {"pure": 270}}, "mean_scattering_rates_of_phonons_at_300_K_per_ns": {"0.5 THz": {"by_the_defects": 0.018, "by_their_mass_alone": 0.0081, "by_their_bonds_alone": 0.0094, "in_the_pure_crystal": 0.72}, "1 THz": {"by_the_defects": 0.3, "by_their_mass_alone": 0.13, "by_their_bonds_alone": 0.17, "in_the_pure_crystal": 3.2}, "1.5 THz": {"by_the_defects": 1.8, "by_their_mass_alone": 0.73, "by_their_bonds_alone": 1.1, "in_the_pure_crystal": 8.7}, "2 THz": {"by_the_defects": 8.5, "by_their_mass_alone": 4.2, "by_their_bonds_alone": 5.5, "in_the_pure_crystal": 21}, "3 THz": {"by_the_defects": 40, "by_their_mass_alone": 28, "by_their_bonds_alone": 8.6, "in_the_pure_crystal": 58}, "4 THz": {"by_the_defects": 48, "by_their_mass_alone": 43, "by_their_bonds_alone": 6.1, "in_the_pure_crystal": 55}}}, "lowest_resonance": "none up to 5 THz, below which over 90% of the pure crystal's heat is carried", "the_guest's_neighbours": [{"to": "4 Ge", "distance_Å": 2.25, "stretching_constant_eV_per_Å2": 5.3}], "Ge's_neighbours_in_the_pure_crystal": [{"to": "4 Ge", "distance_Å": 2.46, "stretching_constant_eV_per_Å2": 6.8}], "principal_stiffnesses_against_moving_that_atom_alone_eV_per_Å2": {"Be": [8.5, 8.5, 8.5], "Ge in the pure crystal": [11.7, 11.7, 11.7]}}, "HSE06": {"mean_conductivity_at_300_K_without_free_carriers_W_per_m_K": {"pure": 63.6, "1e17 per cm³": 63.6, "1e18 per cm³": 63.4, "1e19 per cm³": 61.4, "1e20 per cm³": 49.0, "1e21 per cm³": 23.7}, "defects_per_cm3_that_lower_it_by": {"a tenth": 3.3e+19, "half": 4.7e+20}, "with_1e20_defects_per_cm3": {"fall_at_300_K_percent": 23, "added_thermal_resistivity_at_300_K_m_K_per_kW": 4.7, "conductivity_at_300_K_with_part_of_the_scattering_W_per_m_K": {"the change of mass alone": 53.7, "the change of the bonds alone": 55.3}, "other_conductivities_W_per_m_K": {"at 200 K": {"pure": 99.6, "with_defects": 71.0}, "at 400 K": {"pure": 46.5, "with_defects": 37.6}, "at 600 K": {"pure": 29.7, "with_defects": 25.6}, "with boundaries that limit free paths to 20 nm, at 300 K": {"pure": 8.86, "with_defects": 7.52}, "with boundaries that limit free paths to 100 nm, at 300 K": {"pure": 20.7, "with_defects": 15.7}, "with boundaries that limit free paths to 1000 nm, at 300 K": {"pure": 39.8, "with_defects": 28.9}}, "below_which_half_of_the_heat_is_carried_by_relaxation_times_at_300_K": {"frequency_THz": {"pure": 1.7}, "free_path_nm": {"pure": 320}}, "mean_scattering_rates_of_phonons_at_300_K_per_ns": {"0.5 THz": {"by_the_defects": 0.016, "by_their_mass_alone": 0.0078, "by_their_bonds_alone": 0.0084, "in_the_pure_crystal": 0.64}, "1 THz": {"by_the_defects": 0.27, "by_their_mass_alone": 0.13, "by_their_bonds_alone": 0.15, "in_the_pure_crystal": 2.8}, "1.5 THz": {"by_the_defects": 1.6, "by_their_mass_alone": 0.7, "by_their_bonds_alone": 0.94, "in_the_pure_crystal": 8.0}, "2 THz": {"by_the_defects": 8.2, "by_their_mass_alone": 3.9, "by_their_bonds_alone": 5.7, "in_the_pure_crystal": 18}, "3 THz": {"by_the_defects": 40, "by_their_mass_alone": 28, "by_their_bonds_alone": 9.4, "in_the_pure_crystal": 58}, "4 THz": {"by_the_defects": 59, "by_their_mass_alone": 52, "by_their_bonds_alone": 7.0, "in_the_pure_crystal": 53}}}, "lowest_resonance": "none up to 5 THz, below which over 90% of the pure crystal's heat is carried", "the_guest's_neighbours": [{"to": "4 Ge", "distance_Å": 2.25, "stretching_constant_eV_per_Å2": 5.4}], "Ge's_neighbours_in_the_pure_crystal": [{"to": "4 Ge", "distance_Å": 2.46, "stretching_constant_eV_per_Å2": 7.2}], "principal_stiffnesses_against_moving_that_atom_alone_eV_per_Å2": {"Be": [8.9, 8.9, 8.9], "Ge in the pure crystal": [12.1, 12.1, 12.1]}}, "PBEsol": {"mean_conductivity_at_300_K_without_free_carriers_W_per_m_K": {"pure": 48.4, "1e17 per cm³": 48.4, "1e18 per cm³": 48.3, "1e19 per cm³": 46.9, "1e20 per cm³": 38.2, "1e21 per cm³": 18.9}, "defects_per_cm3_that_lower_it_by": {"a tenth": 3.7e+19, "half": 5.3e+20}, "with_1e20_defects_per_cm3": {"fall_at_300_K_percent": 21, "added_thermal_resistivity_at_300_K_m_K_per_kW": 5.5, "conductivity_at_300_K_with_part_of_the_scattering_W_per_m_K": {"the change of mass alone": 42.2, "the change of the bonds alone": 42.5}, "other_conductivities_W_per_m_K": {"at 200 K": {"pure": 77.1, "with_defects": 56.2}, "at 400 K": {"pure": 35.0, "with_defects": 29.1}, "at 600 K": {"pure": 21.8, "with_defects": 19.2}, "with boundaries that limit free paths to 20 nm, at 300 K": {"pure": 7.3, "with_defects": 6.29}, "with boundaries that limit free paths to 100 nm, at 300 K": {"pure": 16.0, "with_defects": 12.6}, "with boundaries that limit free paths to 1000 nm, at 300 K": {"pure": 30.3, "with_defects": 22.7}}, "below_which_half_of_the_heat_is_carried_by_relaxation_times_at_300_K": {"frequency_THz": {"pure": 1.4}, "free_path_nm": {"pure": 370}}, "mean_scattering_rates_of_phonons_at_300_K_per_ns": {"0.5 THz": {"by_the_defects": 0.026, "by_their_mass_alone": 0.01, "by_their_bonds_alone": 0.015, "in_the_pure_crystal": 0.77}, "1 THz": {"by_the_defects": 0.47, "by_their_mass_alone": 0.17, "by_their_bonds_alone": 0.29, "in_the_pure_crystal": 3.5}, "1.5 THz": {"by_the_defects": 3.4, "by_their_mass_alone": 1.1, "by_their_bonds_alone": 2.3, "in_the_pure_crystal": 12}, "2 THz": {"by_the_defects": 15, "by_their_mass_alone": 6.3, "by_their_bonds_alone": 10, "in_the_pure_crystal": 34}, "3 THz": {"by_the_defects": 45, "by_their_mass_alone": 33, "by_their_bonds_alone": 10, "in_the_pure_crystal": 80}, "4 THz": {"by_the_defects": 18, "by_their_mass_alone": 9.1, "by_their_bonds_alone": 7.1, "in_the_pure_crystal": 99}}}, "lowest_resonance": {"frequency_THz": 3.3}, "the_guest's_neighbours": [{"to": "4 Ge", "distance_Å": 2.25, "stretching_constant_eV_per_Å2": 5.4}], "Ge's_neighbours_in_the_pure_crystal": [{"to": "4 Ge", "distance_Å": 2.47, "stretching_constant_eV_per_Å2": 6.6}], "principal_stiffnesses_against_moving_that_atom_alone_eV_per_Å2": {"Be": [8.5, 8.5, 8.5], "Ge in the pure crystal": [10.9, 10.9, 10.9]}}}, "agreement": "At 300 K, 1e20 of these defects per cm³ lower the mean conductivity by 23% in r²SCAN, 23% in HSE06 and 21% in PBEsol. So the methods agree closely on the added resistivity, whose largest value is 1.17 times the smallest. Beside that of the Ge that it replaces, the guest's mean stiffness is 27% lower in r²SCAN, 27% lower in HSE06 and 22% lower in PBEsol. In every method the changes of mass and of the bonds scatter about equally. The lowest resonance is at 3.3 THz in PBEsol, but r²SCAN and HSE06 have none in the range that was searched.", "structure": {"host": {"cell_in_Å": {"r²SCAN": {"a": 5.68}, "HSE06": {"a": 5.675}, "PBEsol": {"a": 5.701}}, "sites_in_r²SCAN": [["Ge", "8a", 0.125, 0.125, 0.125]], "origin_choice": 2, "starting_structure": "a measured one from the Crystallography Open Database"}, "the_guest's_place_in_r²SCAN_as_fractions_of_the_cell": [0.125, 0.125, 0.125], "nearby_atoms_in_r²SCAN_in_Å_from_the_guest_with_x_along_a_and_y_in_the_plane_of_a_and_b": [["Be", 0.0, 0.0, 0.0], ["Ge", 1.3, -1.3, 1.3], ["Ge", 1.3, 1.3, -1.3], ["Ge", -1.3, 1.3, 1.3], ["Ge", -1.3, -1.3, -1.3], ["Ge", -0.04, 2.8, 2.8], ["Ge", -0.04, -2.8, -2.8], ["Ge", -2.8, -2.8, -0.04], ["Ge", -2.8, 0.04, 2.8], ["Ge", 2.8, 2.8, -0.04], ["Ge", 2.8, 0.04, -2.8], ["Ge", 0.04, 2.8, -2.8], ["Ge", -2.8, -0.04, -2.8], ["Ge", -2.8, 2.8, 0.04], ["Ge", 0.04, -2.8, 2.8], ["Ge", 2.8, -2.8, 0.04], ["Ge", 2.8, -0.04, 2.8]]}, "notes": {"on all the methods": ["These values are for this defect alone, spread at random, with no clusters or precipitates. The higher concentrations may be far more than the crystal can dissolve.", "A charged defect comes with free carriers or with other defects that balance its charge, and their own scattering is left out, as is any heat that carriers conduct. For a shallow dopant, the free carriers can scatter more than the dopant does.", "Spin–orbit coupling is left out.", "In r²SCAN, the added resistivity at 1e20 per cm³ changes by 1.8% without the finest mesh of wavevectors, by relaxation times, and by 0.57% if the second neighbours' own force constants come from the strain alone.", "In the small supercell, one k-point leaves a force of up to 0.13 eV/Å in r²SCAN on the structure that was relaxed with several. So the defect feels its periodic images strongly there, and the other methods' differences from r²SCAN are less sure.", "The pure crystal's band gap closes, or nearly so, at Γ in PBEsol. The supercells' k-points avoid Γ, and have a gap.", "The pure crystal's own force constants and scattering rates were calculated once beforehand, in 178 core-hours, which the runs below leave out.", "VASP prints its BRMIX warning once in a charged cell's first, rough run, since that starts from neutral atoms' density. That one is harmless."], "on r²SCAN": ["Left free, it lost some of the symmetry of r²SCAN's structure in the small supercell, but gained only 2 meV by that. The single k-point lacks that symmetry too and is the likely cause, so it was relaxed again with the symmetry held, and that is the structure used."]}, "run_times": ["r²SCAN relaxation in VASP, 3 runs (64 to 216 atoms): 366 to 837 s each on 32 vCPUs (AMD EPYC).", "r²SCAN relaxation in VASP (64 atoms): 47 s on 16 vCPUs (AMD EPYC).", "r²SCAN force constants in VASP (64 atoms): 784 s on 16 vCPUs (AMD EPYC).", "the change in the force constants, and the supercell's stability, 4 runs: 1 to 2 s each on 4 vCPUs (AMD EPYC, Intel Xeon).", "r²SCAN force constants in VASP, 2 runs (216 atoms): 1,848 to 1,883 s each on 32 vCPUs (AMD EPYC).", "the T-matrix, and the Boltzmann equation in phono3py, 3 runs: 405 to 465 s each on 16 vCPUs (AMD EPYC).", "the scattering's phase shifts, for any resonances, 3 runs: 80 to 81 s each on 16 vCPUs (Intel Xeon).", "HSE06 relaxation in VASP (64 atoms): 442 s on 16 vCPUs (AMD EPYC).", "HSE06 force constants in VASP (64 atoms): 1,573 s on 16 vCPUs (AMD EPYC).", "PBEsol relaxation in VASP (64 atoms): 66 s on 16 vCPUs (Intel Xeon).", "PBEsol force constants in VASP (64 atoms): 237 s on 16 vCPUs (AMD EPYC)."]}